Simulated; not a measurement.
{"formula": "BiRuS", "space_group": "P2_1/c", "property": "Mössbauer parameters", "of": {"nucleus": "99Ru"}, "method": {"name": "r²SCAN", "program": "dft", "known_error": "In our tests its isomer shifts missed 11 measured ones by 0.06 mm/s on average, of a range of 1.9."}, "notes": ["The parameters are for atoms at rest. Velocities are for the γ ray of 89.4 keV. The coupling is eQVzz, for the excited level's tabulated quadrupole moment Q of +231 mb (Stone, IAEA, INDC(NDS)-0833, 2021).", "The isomer shift is against Ru metal, from the density at the nucleus by a straight line that is fitted to the measured shifts of 11 sites. Four of those are complex ions, which we calculated in salts of our own choice. We haven't compared this nucleus's calculated couplings with measured ones.", "Spin–orbit coupling is left out, which can move the gradients at and beside Bi. In our tests it moved some heavy elements' by next to nothing, and Bi's in Bi₂Se₃ by over half.", "The remaining notes are on the crystal's structure and ground state.", "Without spin–orbit coupling, the gap in r²SCAN of a compound of Pb, Bi or Po can be far wider than the real one, as it is in PbTe and Bi₂Te₃."], "structure": {"cell": {"a": 6.388, "b": 6.267, "c": 6.367, "beta": 111.98}, "sites": [["Bi", "4e", 0.1489, 0.1317, 0.3689], ["Ru", "4e", 0.3056, 0.52, 0.3053], ["S", "4e", 0.3571, 0.6352, 0.6742]], "relaxed_in": "r²SCAN", "starting_structure": "a guess, made by putting other elements into another crystal's structure, and relaxing or resizing it with learned potentials"}, "values": {"sites": {"Ru": {"isomer_shift_mm_per_s": -0.54, "quadrupole_coupling_mm_per_s": -0.48, "Vzz_1e21_V_per_m2": -6.22, "asymmetry": 0.15, "Vzz_axis": "towards a neighbouring S"}}}, "ground_state": {"method": "r²SCAN", "program": "dft", "energy_above_hull_meV_per_atom": 0, "magnetic_order": "none"}, "notes_on_the_results": {"notes": ["By Löwdin's projections, Ru's d orbitals hold 7.42 electrons, and dxy + dx²−y² − (dxz + dyz)/2 − dz² is −0.23, with z along the axis of Vzz. These counts move charge from anions to cations, so they compare only between sites with like neighbours, and to about 0.03 electron. A positive imbalance makes Vzz more positive, but uneven p orbitals, which aren't counted, often outweigh it."]}, "run_times": {"this_property": ["r²SCAN single point with electric field gradients (12 atoms, 180 k-points): 23 s on 4 vCPUs (AMD EPYC).", "r²SCAN single point (12 atoms, 180 k-points): 38 s on 4 vCPUs (AMD EPYC).", "Together these used 4.1 vCPU-minutes."]}}